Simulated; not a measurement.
{"material": "amorphous Ta₀.₆La₀.₄O₂.₁ on Si", "family": "amorphous insulators on silicon, germanium and other cubic channels", "design": {"channel": "Si", "host": "Ta", "guest": "La", "share": 0.4, "nitrogen": 0}, "what": "band alignment of amorphous Ta₀.₆La₀.₄O₂.₁ and Si(001), as the mean of 10 stacks", "method": "A stack is periodic, with two abrupt interfaces on Si(001), and has no native oxide, interlayer, hydrogen or fixed charge. The insulator has just enough extra anions to take the electrons of the faces' cut bonds. The insulator was melted and quenched between the faces by the learned potential PET-MAD, with every mass set to 25 u, under restraints that keep the channel whole, its back bonds free of anions, the anions apart and the film unpolarised. Then r²SCAN relaxed it for up to about eight steps at one k-point, with the channel's inner planes held, and lined up the two sides by the potentials at their atoms. The insulator's edges are medians over 6 cells of the glass alone, which PET-MAD quenched and r²SCAN relaxed. They are from PBE0 with 1/ε∞ of exact exchange, in one snapshot of PET-MAD's zero-point and 300 K vibrations. The channel's edges are HSE06's at r²SCAN's lattice, with the valence edge raised as spin–orbit coupling raises r²SCAN's. The code is our DFT code, but for the channel's lattice and spin–orbit shift and the glass's ε∞, which are VASP's. The optical permittivity is from r²SCAN in VASP.", "check_against_measurements": {"summary": "This method failed its check, against internal photoemission from one group on 12 channels and photoemission from seven groups on silicon. Between channels, a change in the insulator's conduction edge over the channel's valence edge was 0.68 eV off (root mean square), where 0.5 was allowed and predicting no change gives 0.70. A change of insulator was 0.69 eV off for electrons, against 0.64, and 0.87 for holes, against 0.92. Without silica, both were about twice as far off as predicting no change. Against internal photoemission, the conduction edges of insulators other than silica lay 0.5 eV too low on silicon, on average, and 0.5 eV too high on germanium. Barriers for holes were 0.7 eV too high on average, and Al₂O₃'s and HfO₂'s on silicon 0.9 to 2.3 eV too high. Nine of the alloy channels weren't compared, SiGe among them. The channel's gap, which the barrier for electrons subtracts, is unchecked, as are the density, the permittivity and the bonds.", "properties": {}}, "caveats": ["The potential feels no long-range field, and it sets where the ions near the interface end up, and so the interface's dipole. Melting eight pairs again in r²SCAN moved their mean barriers by up to 0.7 eV, and the standard errors leave that out.", "A stack has a gap if r²SCAN gives it over 0.3 eV at its one k-point. The others are averaged in, and the mean is unsound if they are the majority.", "By our own rule, a cell is partly crystallised if its cations' strongest Bragg peak is over half a perfect crystal's. Glassy ones have 0.15 to 0.4 of it, and some lie between.", "The hybrid's gaps of these glasses can miss those of real films by about 2 eV either way. Silica's is 9.9 eV against a measured 8.9 (Afanas'ev and Stesmans, 2000)."], "against_photoemission": "This very pair wasn't compared. In the check's Ta₂O₅ on Si, the barrier for holes is 0.53 eV above one group's measured value. This design may miss by another amount.", "percent_of_stacks_with_a_gap": 90.0, "channel_gap_ev": 1.117, "values": {"electron_barrier_ev": 1.12, "hole_barrier_ev": 3.628, "insulator_gap_ev": 5.866, "density_g_cm3": 6.971, "optical_permittivity": 3.985}, "standard_errors_of_sampling": {"electron_barrier_ev": 0.145, "hole_barrier_ev": 0.116, "insulator_gap_ev": 0.16, "density_g_cm3": 0.124, "optical_permittivity": 0.084}, "standard_deviation_between_stacks_ev": 0.297, "with_the_glass_edges_from": {"r2scan": {"electron_barrier_ev": 0.426, "hole_barrier_ev": 2.739}, "hse06": {"electron_barrier_ev": 0.83, "hole_barrier_ev": 3.417}, "dielectric_dependent_pbe0_at_rest": {"electron_barrier_ev": 1.23, "hole_barrier_ev": 3.8}}, "partly_crystallised_but_counted_with_the_rest": {"stacks": "0 of 10", "cells_of_the_glass": "0 of 6"}, "definitions": "The barrier for holes is the channel's valence edge less the insulator's, and that for electrons is the insulator's conduction edge less the channel's. By our own rule, the glass's valence edge passes over one filled level for every 20 anions, which in oxides usually puts it 0.2 to 0.7 eV under the highest, and with nitrogen can put it further. Its conduction edge passes over up to as many empty levels that are spread over fewer than ten atoms.", "run_times": ["r²SCAN and HSE06 on the channel's crystal in our DFT code (8 atoms): 26 s on 16 vCPUs (Intel Xeon).", "melt, quench and vibrations of the glass with PET-MAD, 6 runs (93 atoms): 1,301 to 1,402 s each on 4 vCPUs (AMD EPYC).", "r²SCAN relaxation of the glass in our DFT code, 6 runs (93 atoms): 274 to 782 s each on 16 vCPUs (AMD EPYC, Intel Xeon).", "levels of the glass in our DFT code, once with HSE06 and twice with dielectric-dependent PBE0, 6 runs (93 atoms): 253 to 1,895 s each on 16 vCPUs (AMD EPYC, Intel Xeon).", "melt and quench of the insulator on the channel with PET-MAD, 10 runs (209 atoms): 446 to 1,319 s each on 16 vCPUs (AMD EPYC, Intel Xeon).", "r²SCAN relaxation of the stack in our DFT code, 10 runs (209 atoms): 156 to 554 s each on 16 vCPUs (AMD EPYC, Intel Xeon)."]}